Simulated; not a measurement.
{"property": "formation energy and charge levels of a defect in a 2D semiconductor or insulator", "host": "monolayer h-BN (honeycomb)", "formula": "BN", "defect": "Al on a site of B beside a vacancy on a site of N", "symbol": "Al_B–v_N", "series": ["Atoms on a site of B, beside a vacancy on a site of N, in monolayer h-BN, with what is put in changing", "Monolayers with Al on the site of a cation beside a vacancy on the site of an anion, with the host changing"], "method": "Plane-wave PAW DFT in our DFT code, on a free-standing monolayer that repeats only in its plane, with no symmetry and no vibrations. r²SCAN+rVV10 made 58 rough relaxations in a cell of 50 sites at one k-point, from different sites, remade bonds, random moves and net spins, and from the lowest neutral shapes among 120 relaxations in the learned potential PET-MAD and in another. r²SCAN+rVV10 relaxed the lowest few at each charge in the main cell of 162 sites at Γ, and HSE06, which has no dispersion here, relaxed the lowest few of those, and each charge's shape at the next. r²SCAN+rVV10 also tried HSE06's lowest. rev-vdW-DF2 relaxed only r²SCAN+rVV10's lowest, or failing that HSE06's. Each of these three functionals has its own lattice, which is held. Forces were brought under 0.025 eV/Å. The charges from −2 to +2 were tried. The screened hybrid is a single point on HSE06's structure. It is r²SCAN with a share of exact exchange that follows the sheet's calculated screening, from 18% at short range to 100% at long range. Spin–orbit coupling is only in the values that name it, which are single points with any moment along the normal. Each listed charge's lowest state in the main cell was tested by our DFT code's search for lower electronic states. A charged cell is corrected to a lone defect by our own form of the dielectric-slab correction (after Komsa and others, Phys. Rev. X 4, 031044), with r²SCAN+rVV10's static polarisabilities and the far atoms' potentials.", "lab_check_and_known_error": "This kind missed its lab check for levels, sites and ionisation energies, and passed it for the type of doping. The levels were measured by tunnelling in Mo and W dichalcogenides on substrates, while these sheets are free, and are themselves uncertain by 0.1 to 0.35 eV. With spin–orbit shifts added, HSE06's one-electron levels missed 21 measured depths by 0.30 eV on average (14% of the gap, against a mark of 10%), mostly by being shallower, and ordered 87% of clearly different pairs rightly. Its charge transition levels missed 12 by 0.29 eV (15%), the screened hybrid's by 0.27 (14%), and both ordered only 55% rightly. HSE06 had the measured type of doping in 24 of 26 cases, and the site, shape or spin in 10 of 14, some of them measured on thicker crystals, and two hosts' ionisation energies missed by 3% on average. Before doubtful measurements were set aside those were 25 of 29, 10 of 15 and, for three hosts, 6%. No formation energy was checked against a measurement. In r²SCAN+rVV10, and mostly in Mo and W dichalcogenides, a cell about twice as large moved formation energies and levels by 0.02 eV on average (under 1% of the mean energy or gap), though a shallow carrier's can move by 0.2. In that functional VASP repeated 49 formation energies to 0.02 eV on average (0.7% of their mean size), and 99 levels to under 0.01 eV (0.3% of the gap). In 59 cases from across this kind, a search with three times the starts found an HSE06 state that was over 0.1 eV lower (4% of a typical gap) at 10 of 195 charges, by up to 0.85 eV, though at none in a Mo or W dichalcogenide.", "definitions": "A defect counts as named while its guests stay near their sites and no other atom leaves its own by most of a bond. Other defects of the same atoms, such as swaps, weren't searched in full. Charge transition levels are thermodynamic, between the lowest shapes and spins found at each charge, and include the weakly screened energy of charging a sheet in vacuum. Of the band gaps, only the screened hybrid's and G₀W₀'s have that energy too, so a level just beyond another method's edge (a negative depth) can be inside a free sheet's gap. The screened hybrid's depths can be a few tenths of an eV too large, as its gap is mostly wider than G₀W₀'s and lacks spin–orbit coupling. A substrate or a dielectric would narrow the gap, and make donors and acceptors shallower. A carrier spreads over the cell if its mean weight on the outer half of the atoms is over 60% of that on all. A charge that is only such a carrier isn't counted, and a method that doesn't hold a charge has no value for its levels. A defect that is positive at mid-gap acts as a donor, and one that is negative as an acceptor, while a neutral one may still be a deep trap. There two charges are given where a level lies within 0.1 eV, and a neutral defect's spread carrier counts as given up. The screening length is 2π times the in-plane polarisability. One-electron levels are Kohn–Sham eigenvalues above that method's valence band, aligned by the far atoms with no charge correction. They're among the ten bands on either side of the last filled one, less those that spread over the cell. Without spin or spin–orbit coupling each holds two electrons. HSE06's solid reservoirs have r²SCAN+rVV10's cells, which are scaled to its own minimum unless they hold layers, chains or molecules. In a limit that is rich in one of the host's elements, the monolayer sets the other's, and no further compound is considered. A method in which the monolayer is unstable against its elements has no such limits. Heights count from the bent sheet, and nearest atoms are in Å from the defect's middle, with z along the normal. Moments are Hirshfeld's. A small v is a vacancy.", "notes": ["The bottom of this sheet's conduction band is a weakly bound state near the vacuum level, so depths from it are less sure.", "At the charge +2, r²SCAN+rVV10 didn't hold a further hole at the defect.", "At the charge -2, r²SCAN+rVV10 didn't hold a further electron at the defect."], "host_values": {"lattice_constants_Å": {"HSE06": [2.495], "r²SCAN+rVV10": [2.499], "rev-vdW-DF2": [2.509]}, "bonds_in_HSE06_Å": {"B–N": [1.44]}, "band_gap_eV": {"HSE06": 5.67, "screened hybrid": 7.72, "r²SCAN+rVV10": 5.21, "rev-vdW-DF2": 4.36, "r²SCAN+rVV10 with spin–orbit coupling": 5.21, "G₀W₀ from r²SCAN, on HSE06's structure": 7.34}, "valence_band_from_the_vacuum_eV": {"HSE06": -6.57, "screened hybrid": -7.85, "r²SCAN+rVV10": -6.04, "rev-vdW-DF2": -5.97, "r²SCAN+rVV10 with spin–orbit coupling": -6.04}, "static_screening_length_in_r²SCAN+rVV10_Å": 8.6, "formation_energy_eV_per_formula_unit": {"HSE06": -2.67, "r²SCAN+rVV10": -2.69, "rev-vdW-DF2": -2.55}}, "formation_energy_when_neutral_eV": {"from fcc Al, α-B and N₂ gas": {"HSE06": 7.58, "r²SCAN+rVV10": 7.5, "rev-vdW-DF2": 7.23}, "on the two limits": "They are lower bounds, since a guest's own compounds with the host's elements may form first, which can raise them by several eV.", "B-rich, with Al from fcc Al": {"HSE06": 4.91, "r²SCAN+rVV10": 4.81, "rev-vdW-DF2": 4.69}, "N-rich, with Al from fcc Al": {"HSE06": 4.91, "r²SCAN+rVV10": 4.81, "rev-vdW-DF2": 4.69}}, "energy_to_part_it_into_its_two_neutral_defects_eV": {"HSE06": 3.15, "r²SCAN+rVV10": 3.06, "rev-vdW-DF2": 2.99}, "charge_with_the_Fermi_level_at_mid_gap": {"HSE06": "0", "screened hybrid": "0", "r²SCAN+rVV10": "0", "rev-vdW-DF2": "0"}, "charges_stable_within_the_gap": {"HSE06": [1, 0, -1], "screened hybrid": [1, 0, -1]}, "charge_transition_levels": [{"transition": "(+1/0)", "from_the_vacuum_eV": {"HSE06": -4.86, "screened hybrid": -5.0, "r²SCAN+rVV10": -4.87, "rev-vdW-DF2": -4.95, "r²SCAN+rVV10 with spin–orbit coupling": -4.87}, "above_the_valence_band_eV": {"HSE06": 1.71, "screened hybrid": 2.84, "r²SCAN+rVV10": 1.17, "rev-vdW-DF2": 1.02, "r²SCAN+rVV10 with spin–orbit coupling": 1.17}, "below_the_conduction_band_eV": {"HSE06": 3.96, "screened hybrid": 4.88, "r²SCAN+rVV10": 4.04, "rev-vdW-DF2": 3.34, "r²SCAN+rVV10 with spin–orbit coupling": 4.04}}, {"transition": "(0/-1)", "from_the_vacuum_eV": {"HSE06": -2.21, "screened hybrid": -2.17, "r²SCAN+rVV10": -2.19, "rev-vdW-DF2": -2.53, "r²SCAN+rVV10 with spin–orbit coupling": -2.19}, "above_the_valence_band_eV": {"HSE06": 4.36, "screened hybrid": 5.68, "r²SCAN+rVV10": 3.85, "rev-vdW-DF2": 3.45, "r²SCAN+rVV10 with spin–orbit coupling": 3.85}, "below_the_conduction_band_eV": {"HSE06": 1.31, "screened hybrid": 2.04, "r²SCAN+rVV10": 1.36, "rev-vdW-DF2": 0.92, "r²SCAN+rVV10 with spin–orbit coupling": 1.36}}], "agreement_of_the_methods": "HSE06, r²SCAN+rVV10 and rev-vdW-DF2 agree on the sign of the formation energy from the elements, and span 0.35 eV, or 5% of the largest. HSE06, screened hybrid, r²SCAN+rVV10 and rev-vdW-DF2 agree on its charge at mid-gap. From the vacuum, the 4 functionals' (+1/0) levels span 0.14 eV, or 2% of HSE06's gap. From the vacuum, the 4 functionals' (0/-1) levels span 0.36 eV, or 6% of HSE06's gap.", "states": [{"charge": 1, "method": "HSE06", "net_spin_μB": 0, "structure": "One Al lies 0.11 Å along the normal and 0.31 Å sideways from a site of B, with 2 N at 1.74 Å and 2 B at 2.34 Å. A site of N is empty, and around it B–B is 2.65 Å, against 2.50 Å in the perfect sheet. The two sites are 1.44 Å apart. The sheet bends by 0.3 Å across the cell.", "one_electron_levels_in_the_gap_eV": {"HSE06": ["3.05: empty, 69% on B, 19% on N, 12% on Al", "3.11: empty, 54% on B, 25% on Al, 21% on N", "5.31: empty, 38% on B, 37% on N, 25% on Al", "5.42: empty, 74% on B, 24% on N", "5.65: empty, 68% on B, 27% on N, 5% on Al"], "r²SCAN+rVV10 with spin–orbit coupling": ["2.20 (×2): empty", "2.38 (×2): empty", "4.64 (×2): empty", "4.79 (×2): empty", "4.92 (×2): empty", "5.01 (×2): empty", "5.05 (×2): empty"]}, "charge_correction_eV": 0.9, "nearest_atoms": ["Al 0.00 -0.56 0.37", "B 1.32 1.35 0.19", "B -1.32 1.35 0.22", "N 1.37 -1.63 0.32", "N -1.37 -1.63 0.38", "N 2.49 0.56 0.16", "N -2.49 0.56 0.23", "N 1.24 2.74 0.15", "N -1.24 2.74 0.18", "B 1.28 -3.06 0.26", "B -1.28 -3.06 0.30", "B 2.57 -0.92 0.19", "B -2.57 -0.92 0.27", "N 0.00 -3.75 0.27", "B 0.00 3.48 0.15"]}, {"charge": 0, "method": "HSE06", "net_spin_μB": 1, "structure": "One Al lies 0.08 Å along the normal and 0.44 Å sideways from a site of B, with 2 N at 1.79 Å and 2 B at 2.20 Å. A site of N is empty, and around it B–B is 2.72 Å, against 2.50 Å in the perfect sheet. The two sites are 1.44 Å apart. The sheet bends by 0.3 Å across the cell.", "largest_moments_μB": ["B 0.27", "B 0.27", "Al 0.20"], "Bader_charges_e": ["Al +2.28"], "one_electron_levels_in_the_gap_eV": {"HSE06": ["1.83: up, filled, 64% on B, 21% on N, 16% on Al", "4.81: up, empty, 61% on B, 20% on Al, 19% on N", "5.58: up, empty, 55% on B, 40% on N", "4.07: down, empty, 63% on B, 21% on Al, 16% on N", "5.04: down, empty, 63% on B, 20% on N, 17% on Al"], "r²SCAN+rVV10 with spin–orbit coupling": ["1.66: filled", "3.39: empty", "4.03: empty", "4.18: empty", "4.91: empty"]}, "nearest_atoms": ["Al 0.00 -0.50 -0.29", "B -1.33 1.22 0.07", "N 1.36 -1.65 -0.14", "N -1.37 -1.65 -0.41", "B 1.34 1.23 -0.49", "N -1.25 2.64 0.00", "B 1.27 -3.07 -0.15", "B -1.27 -3.07 -0.30", "N 1.26 2.65 -0.34", "N -2.55 0.50 -0.10", "N 2.56 0.50 -0.27", "B 2.58 -0.96 -0.18", "B -2.58 -0.96 -0.22", "N 0.00 -3.78 -0.22", "B 0.00 3.36 -0.16"]}, {"charge": -1, "method": "HSE06", "net_spin_μB": 0, "structure": "One Al lies 0.53 Å sideways from a site of B, with 2 N at 1.83 Å and 2 B at 2.11 Å. A site of N is empty, and around it B–B is 2.79 Å, against 2.50 Å in the perfect sheet. The two sites are 1.44 Å apart. The sheet bends by 0.3 Å across the cell.", "Bader_charges_e": ["Al +2.30"], "one_electron_levels_in_the_gap_eV": {"HSE06": ["0.26: filled, 47% on B, 33% on N, 19% on Al", "0.44: filled, 84% on N, 13% on B", "0.52: filled, 81% on N, 17% on B", "3.41: filled, 66% on B, 18% on Al, 16% on N"], "r²SCAN+rVV10 with spin–orbit coupling": ["0.24 (×2): filled", "0.45 (×2): filled", "0.51 (×2): filled", "3.21 (×2): filled"]}, "charge_correction_eV": 0.91, "nearest_atoms": ["Al 0.00 -0.46 0.01", "N -1.35 -1.68 -0.20", "N 1.35 -1.68 0.22", "B 1.30 1.13 -0.48", "B -1.31 1.13 0.50", "B 1.27 -3.08 0.11", "B -1.27 -3.08 -0.10", "N 1.24 2.58 -0.27", "N -1.25 2.58 0.29", "B 2.57 -0.99 0.03", "B -2.57 -0.99 -0.02", "N 2.56 0.46 -0.15", "N -2.56 0.46 0.17", "B 0.00 3.27 0.01", "N 0.00 -3.81 0.00"]}], "run_times": ["r²SCAN+rVV10 single point in our DFT code (50 atoms): 9 s on 4 vCPUs (AMD EPYC).", "r²SCAN+rVV10 rough relaxations of the search, up to eight in turn, in our DFT code, 13 runs (49 atoms): 44 to 3,731 s each on 4 vCPUs (AMD EPYC, Intel Xeon).", "relaxations with a learned potential, and not DFT (49 atoms): 9 s on one shared H100.", "relaxations with the learned potential PET-MAD, and not DFT (49 atoms): 162 s on 16 vCPUs (AMD EPYC).", "r²SCAN+rVV10 single point in our DFT code, 5 runs (161 to 162 atoms): 28 to 123 s each on 16 vCPUs (AMD EPYC, Intel Xeon).", "r²SCAN+rVV10 relaxation in our DFT code, 6 runs (161 atoms): 120 to 1,806 s each on 16 vCPUs (AMD EPYC, Intel Xeon).", "HSE06 single point in our DFT code (162 atoms): 16 s on one H200.", "HSE06 relaxation in our DFT code, 3 runs (161 atoms): 16 to 38 s each on one H100.", "HSE06 search for a lower electronic state in our DFT code, 3 runs (161 atoms): 30 to 33 s each on one H100.", "r²SCAN+rVV10 search for a lower electronic state in our DFT code, 3 runs (161 atoms): 79 to 569 s each on 16 vCPUs (AMD EPYC, Intel Xeon).", "screened hybrid single point in our DFT code (162 atoms): 33 s on one H200.", "screened hybrid single point with a search for a lower electronic state in our DFT code, 3 runs (161 atoms): 34 to 79 s each on one H100.", "rev-vdW-DF2 single point in our DFT code (162 atoms): 27 s on 16 vCPUs (AMD EPYC).", "rev-vdW-DF2 relaxation with a search for a lower electronic state in our DFT code, 3 runs (161 atoms): 66 to 292 s each on 16 vCPUs (AMD EPYC, Intel Xeon).", "r²SCAN+rVV10 spin–orbit single point in our DFT code (162 atoms): 14 s on one H200.", "r²SCAN+rVV10 spin–orbit single point with a search for a lower electronic state in our DFT code, 3 runs (161 atoms): 12 to 27 s each on one H100."]}